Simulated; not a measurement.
{"formula": "Nb2CrFe", "space_group": "P4/mmm", "property": "magnetic ground state among collinear orders", "method": {"name": "r²SCAN", "program": "dft", "known_error": "On metals of V to Ni other than oxides and halides in our tests, it told rightly whether a magnet has a net moment or is an antiferromagnet in 82 of 96, made strong magnets' net moments 14% too large on average, and gave moments to 13 of 22 that have no magnetic order. Its competing phases and elements may have used any of our builds. Put on one zero, their energies agreed within 0.13 meV per atom in nine of ten, but about one magnetic run in fifty ended in another state."}, "notes": ["The moments are spins alone, and a site's is that within a sphere whose radius is about 0.4 of its atom's shortest bond.", "The polarisation is averaged over about 0.1 eV.", "Moments that are too large can reverse the polarisation's sign, as they do in iron.", "r²SCAN puts the magnetic metals Cr, Fe and Co too low in energy beside many of their compounds, so one that has been made can seem unstable, most of all where that element is among its competing phases.", "In our tests r²SCAN made most magnetic metals' net moments too large, a few by over half. A weak moment can be several times too large, and even a large one may not be real."], "caution": "Some of these results are doubtful; see the notes after them.", "values": {"magnetic_order": "ferromagnetic", "kind_of_order_is_decided_in_this_method": true, "net_moment_μB_per_formula_unit": 1.32, "magnetisation_T": 0.26, "site_moments_μB": {"Nb": -0.4, "Cr": 0.78, "Fe": 1.81}, "spin_polarisation_at_fermi_level_percent": 15, "list_of_orders": [{"order": "parallel spins", "energy_meV_per_magnetic_atom": 0}, {"order": "spins opposed in none of the Fe–Fe pairs at 3.10 Å and all at 4.35 Å (no moment on Cr)", "energy_meV_per_magnetic_atom": 10.3}, {"order": "spins opposed in half of the Cr–Fe pairs at 3.08 Å, none of the Cr–Cr pairs at 3.10 Å, all of the Fe–Fe pairs at 3.10 Å and all at 4.35 Å", "energy_meV_per_magnetic_atom": 26}]}, "structure": {"cell": {"a": 4.35, "c": 3.101}, "sites": [["Nb", "2e", 0, 0.5, 0.5], ["Cr", "1a", 0, 0, 0], ["Fe", "1c", 0.5, 0.5, 0]], "relaxed_in": "r²SCAN", "starting_structure": "a calculated one from the Alexandria database"}, "ground_state": {"method": "r²SCAN", "program": "dft", "energy_above_hull_meV_per_atom": 124}, "notes_on_the_results": {"notes": ["By their coarse meshes of k-points, the list's energies can be several meV off.", "The opposed moments on Nb are too small to count in the order's name, and over 0.5 μB they would make it ferrimagnetic.", "This is the lowest state found from 18 collinear starts. The list's distances and energies, per Cr or Fe atom, are from rougher runs with fewer k-points, on the structure relaxed from parallel spins. With the two compared states relaxed and with the full k-points, the best other state (spins opposed in half of the Cr–Fe pairs at 3.08 Å, none of Cr–Cr at 3.10 Å, none of Fe–Fe at 3.10 Å and all at 4.35 Å) lies 4.6 meV per Cr or Fe atom higher. The list leaves out further states, from +31 up."]}}